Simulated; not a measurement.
{"series": "Substitutional Pb at the 30° Shockley partial in diamond-cubic elements", "what_changes": "the host", "about": "These values are gathered from the members' own records, and the series may have further members that aren't given here. A pair of members is compared in the methods that have both. The methods disagree on it if two put it in opposite orders, each by more than any stated margin, and it's otherwise too close to tell if one is within that margin. Signs are counted likewise. A percentage is null where the mean size is within the margin. Agreement between methods doesn't show that they're right.", "quantities": [{"quantity": "the binding energy at the best place found, with the Fermi level at mid-gap unless a note says otherwise, in eV (positive for attraction)", "methods_and_checks": ["Plane-wave PAW DFT, on periodic arrays of dislocations 1 to 4 nm apart. r²SCAN relaxed the structures, and the other methods are single points. This kind of calculation missed its small check against measurements. In Si, r²SCAN binds neutral O 44% and neutral B 90% more strongly than measured, and neutral Au 53% more weakly, though measurements average over sites. A weaker check of sites, mostly against images of nitride alloys, passed with 9 of 10: in eight cases in GaN, AlN and diamond (four from one experiment) r²SCAN puts the solute on the observed side of the core, as its size alone would, and in GaN it picks the dislocation that gathers more Al, but not the one that gathers more Mg. Binding energies in other hosts, and the charge levels, are unchecked."], "members": [{"member": "Si", "r²SCAN": 0.41, "HSE06": 0.41, "dielectric-dependent r²SCAN hybrid": 0.42}, {"member": "Ge", "note": "Its record lists doubts.", "r²SCAN": 0.34, "HSE06": 0.33, "dielectric-dependent r²SCAN hybrid": 0.35}], "agreement": {"margin": 0.03, "all methods": {"on_each_member's_sign": {"agree": 2, "disagree": 0}, "on_each_pair's_order": {"agree": 1, "disagree": 0}}, "HSE06 against r²SCAN": {"on_each_member's_sign": {"agree": 2, "disagree": 0}, "on_each_pair's_order": {"agree": 1, "disagree": 0}, "mean_difference": -0.005, "mean_absolute_difference_as_percent_of_the_mean_size": 1.3, "mean_absolute_difference_in_changes_between_members_as_percent_of_their_mean_size": 14.3}, "dielectric-dependent r²SCAN hybrid against r²SCAN": {"on_each_member's_sign": {"agree": 2, "disagree": 0}, "on_each_pair's_order": {"agree": 1, "disagree": 0}, "mean_difference": 0.01, "mean_absolute_difference_as_percent_of_the_mean_size": 2.7, "mean_absolute_difference_in_changes_between_members_as_percent_of_their_mean_size": 0.0}}}]}